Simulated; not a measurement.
{"formula": "CsBS2", "space_group": "R-3c", "property": "relaxed structure and formation energy", "method": {"name": "r²SCAN+rVV10", "program": "dft"}, "notes": ["A learned potential took the relaxation's first steps, and DFT finished it. No distortion of lower symmetry was looked for, except any that an order of spins or orbitals brings, so the crystal may be unstable against one.", "The hull is built from a list of measured and predicted phases of these elements, in the same method. Most of those were relaxed by a learned potential and then loosely by DFT, which in a few left the potential's cell as it was.", "A label such as S1 counts that element's sites, in the structure's order.", "The formation energy is relative to bcc Cs, α-rhombohedral B and orthorhombic S₈.", "The gap in r²SCAN+rVV10 is typically 20 to 30% too narrow, by our tests."], "structure": {"cell": {"a": 16.384, "c": 9.229}, "sites": [["Cs", "18e", 0.4432, 0, 0.25], ["B", "18e", 0.1099, 0, 0.25], ["S", "18e", 0.2182, 0, 0.25], ["S", "18e", 0.8862, 0, 0.25]], "relaxed_in": "r²SCAN+rVV10", "before_relaxation": {"source": "a guess, made by putting other elements into another crystal's structure, and relaxing or resizing it with learned potentials", "space_group": "R-3c", "cell": {"a": 16.478, "c": 9.443}, "sites": [["Cs", "18e", 0.4468, 0, 0.25], ["B", "18e", 0.1094, 0, 0.25], ["S", "18e", 0.2172, 0, 0.25], ["S", "18e", 0.887, 0, 0.25]]}}, "values": {"formation_energy_eV_per_atom": -1.038, "energy_above_hull_meV_per_atom": 0, "cohesive_energy_eV_per_atom": 4.35, "band_gap_eV": 3.13, "gap_is_direct": true, "least_direct_gap_eV": 3.13, "density_g_per_cm3": 2.9, "volume_Å3_per_atom": 29.8, "magnetic_order": "none", "dimensions_of_bonding": 3, "is_polar": false, "nearest_neighbours_Å": {"B–S": 1.77, "Cs–S": 3.47}, "neighbours": {"Cs": "7 S at 3.47 to 3.69 Å", "B": "3 S (1 at 1.77 and 2 at 1.83 Å)", "S1": "1 B at 1.77 Å and 5 Cs (2 at 3.53, 2 at 3.59 and 1 at 3.69 Å)", "S2": "2 B at 1.83 Å (117° apart) and 2 Cs at 3.47 Å"}, "shortest_distances_of_other_pairs_Å": {"Cs–B": 3.97}, "lowest_mixture_of_other_formulas": [{"formula": "CsB3S5", "space_group": "P2_12_12_1", "share_of_atoms": 0.562, "formation_energy_eV_per_atom": -0.771, "structure_is_by_analogy": true}, {"formula": "Cs3BS3", "space_group": "P2_1/c", "share_of_atoms": 0.438, "formation_energy_eV_per_atom": -1.277, "structure_is_from": "the Materials Project"}], "energy_above_that_mixture_meV_per_atom": -45}, "notes_on_the_results": {"notes": ["Through its 3 S, B shares corners with 2 B (B–S–B 117°). That count leaves out Cs.", "Another structure of this formula, one from OQMD in space group I4_1/acd, is level with the crystal, and its volume is about 3% smaller.", "The relaxed crystal is itself among the listed phases, one built by analogy with a form of RbBS₂.", "No moments survive from a start with parallel spins.", "The band gap is direct, at Γ."], "on_the_method": {"known_error": "On compounds with a large volume per atom in our tests, it missed measured formation enthalpies by 0.06 eV per atom and volumes by 1.7% on average. Its competing phases and elements may have used any of our builds. Put on one zero, their energies agreed within 0.13 meV per atom in nine of ten, but about one magnetic run in fifty ended in another state."}}, "run_times": {"relaxation_and_ground_state": ["The learned potential PET-MAD, first guess at the structure, which DFT may not use (24 atoms): 15 s on 4 vCPUs (AMD EPYC).", "r²SCAN+rVV10 single point, 2 runs (24 atoms): 8 s (4×4×4 k-mesh) and 10 s (3×3×3 k-mesh, spin-polarised) on 16 vCPUs (AMD EPYC).", "r²SCAN+rVV10 relaxation (24 atoms, 3×3×3 k-mesh, 6 steps): 10 s on 16 vCPUs (AMD EPYC).", "r²SCAN+rVV10 single point with band energies, 2 runs (24 atoms, 3×3×3 k-mesh): 8 s (bands at 23 k-points) and 8 s (bands at 3 k-points) on 16 vCPUs (AMD EPYC).", "Together these used 13 vCPU-minutes."]}}